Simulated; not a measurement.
{"property": "energy of a planar fault", "host": "AlN", "host_structure": "zinc-blende", "fault": "inclusion of four hexagonally stacked layers on (1 1 1)", "series": ["The inclusion of four hexagonally stacked layers on (1 1 1) in zinc-blende crystals", "Planar faults in zinc-blende AlN"], "definition": "The energy is the excess over the perfect crystal, for each unit of the fault's area. The energy is the whole inclusion's, with both its faces. A negative energy means that the faulted crystal lies below the perfect one.", "method": "r²SCAN, with plane waves and PAW, in a periodic cell of 44 atoms with no vacuum, and one fault in its 55 Å. The stacking defines the structure, so none was searched for. The atoms and the cell relaxed along the normal, keeping the threefold symmetry. The plane waves faded out smoothly about a cutoff of 510 eV, with Gaussian smearing of 0.01 eV, and energies are taken to zero width. It was relaxed on 9×9×1 k-points, and its energy is on 15×15×1. The DFT code's search for lower electronic states ran on each final structure, and included magnetic ones. HSE06, PBEsol and LDA repeated it as single points on r²SCAN's structures, at 480, 480 and 480 eV. The structures were scaled by 1.002 for PBEsol and 0.994 for LDA, which brings the pure host to that functional's own volume. HSE06 took the coarser mesh, and its energies add r²SCAN's change from that to the finer one. TASK gave band edges alone. There is no spin–orbit coupling, and no vibration or temperature. Neighbours are listed out to 2.31 Å, or to 1.22 times the nearest one's distance if that is more.", "known_errors": "Against measured intrinsic, I2 and single Shockley faults in 20 semiconductors, the median error was 10% (6 mJ/m²) in r²SCAN, 11% in HSE06, 18% in PBEsol and 29% in LDA. r²SCAN missed by a factor of 1.7 to 4.6 in ZnO, where it was low, and in GaN, InN, BeO, ZnS and ZnSe, where it was high. Other stackings' energies weren't checked. Cells half as long again moved 14 faults' energies by 1.2 mJ/m² (0.5%) on average, and at most by 9 (2.5%).", "fault_energy_mJ_per_m2": {"r2SCAN": -330, "HSE06": -363, "PBEsol": -300, "LDA": -309}, "agreement": "The methods agree on the sign. They span 63, or 19% of their mean size.", "band_edges": {"about": "These are one-electron levels of the repeated cell, with no exciton. Each shift is from the perfect crystal's edge, aligned by the atoms' potentials midway between faults, and a narrowing over the gap means that the bands overlap. r²SCAN looked for the edges at the crystal's valleys and along lines of the plane's zone, and the other functionals took its best k-points, which are in the cell's first two reciprocal vectors. A share is a level's within 6 Å of a fault's middle, where 23% of the atoms lie. A level that the fault binds weakly or repels depends on the faults' spacing, and on the field that their steps of potential leave between them. A shift away from the gap comes from the repetition, and a lone fault has none. Against 12 measured falls of an exciton's energy at stacking faults, HSE06's narrowing had a median error of 23% (0.03 eV). It was within 15% for six of seven faults in 4H-SiC and 78% too large for the (4,1) fault, and 31 to 52% too small in GaN, ZnO and GaAs. Other boundaries' levels weren't checked. Cells half as long again moved five narrowings by 0.02 eV (14%) on average, and more than doubled 3C-SiC's, which is polar.", "HSE06": {"perfect_gap_eV": 4.544, "narrowing_eV": 0.414, "last_filled_level": {"shift_eV": 0.294, "share_near_a_fault": 0.23, "k_in_the_plane": [0.0, 0.0]}, "first_empty_level": {"shift_eV": -0.121, "share_near_a_fault": 0.05, "k_in_the_plane": [0.5, 0.5]}}, "r2SCAN": {"perfect_gap_eV": 3.943, "narrowing_eV": 0.424, "last_filled_level": {"shift_eV": 0.298, "share_near_a_fault": 0.23, "k_in_the_plane": [0.0, 0.0]}, "first_empty_level": {"shift_eV": -0.126, "share_near_a_fault": 0.05, "k_in_the_plane": [0.5, 0.5]}}, "TASK": {"perfect_gap_eV": 4.663, "narrowing_eV": 0.495, "last_filled_level": {"shift_eV": 0.344, "share_near_a_fault": 0.23, "k_in_the_plane": [0.0, 0.0]}, "first_empty_level": {"shift_eV": -0.151, "share_near_a_fault": 0.05, "k_in_the_plane": [0.5, 0.5]}}, "agreement_on_the_narrowing": "The methods agree on the sign. They span 0.081, or 18% of their mean size."}, "rise_in_an_electron's_potential_energy_across_the_fault_towards_the_cation_face_eV": {"r2SCAN": 1.005, "HSE06": 1.0, "PBEsol": 0.959, "LDA": 0.977}, "at_the_fault_r2SCAN": {"energy_for_each_cell_of_the_plane_meV": -170.2, "area_of_that_cell_ang2": 8.27, "on_the_coarser_mesh_mJ_per_m2": -330, "expansion_along_the_normal_ang": -0.089, "before_relaxing_mJ_per_m2": -314, "layers_by_cubic_or_hexagonal_stacking": "ccccccccchhhhccccccccc", "nearest_inequivalent_atoms": [{"element": "N", "height_ang": -5.33, "stacking": "cubic", "neighbours_ang": "4 Al at 1.892", "bader_charge_e": -2.5}, {"element": "Al", "height_ang": -4.7, "stacking": "hexagonal", "neighbours_ang": "1 N at 1.885, 3 N at 1.891", "bader_charge_e": 2.5}, {"element": "N", "height_ang": -2.81, "stacking": "hexagonal", "neighbours_ang": "4 Al at 1.887", "bader_charge_e": -2.5}, {"element": "Al", "height_ang": -2.2, "stacking": "hexagonal", "neighbours_ang": "4 N at 1.887", "bader_charge_e": 2.5}, {"element": "N", "height_ang": -0.31, "stacking": "hexagonal", "neighbours_ang": "4 Al at 1.887", "bader_charge_e": -2.5}, {"element": "Al", "height_ang": 0.31, "stacking": "hexagonal", "neighbours_ang": "4 N at 1.887", "bader_charge_e": 2.5}, {"element": "N", "height_ang": 2.19, "stacking": "hexagonal", "neighbours_ang": "4 Al at 1.887", "bader_charge_e": -2.5}, {"element": "Al", "height_ang": 2.81, "stacking": "hexagonal", "neighbours_ang": "4 N at 1.887", "bader_charge_e": 2.5}, {"element": "N", "height_ang": 4.7, "stacking": "hexagonal", "neighbours_ang": "4 Al at 1.887", "bader_charge_e": -2.5}, {"element": "Al", "height_ang": 5.32, "stacking": "cubic", "neighbours_ang": "3 N at 1.888, 1 N at 1.895", "bader_charge_e": 2.5}]}, "perfect_crystal_r2SCAN": {"space_group": "F-43m (216)", "unstrained_cell_to_which_the_indices_refer": {"a_ang": 4.37, "b_ang": 4.37, "c_ang": 4.37, "alpha": 90.0, "beta": 90.0, "gamma": 90.0}, "bulk_modulus_at_fixed_shape_and_sites_GPa": 210, "unstrained_gap_eV": 3.94, "atoms": [{"element": "N", "neighbours_ang": "4 Al at 1.892", "bader_charge_e": -2.49}, {"element": "Al", "neighbours_ang": "4 N at 1.892", "bader_charge_e": 2.49}]}, "structure_r2SCAN": {"space_group": "P3m1 (156)", "cell_ang": [[3.09, 0.0, 0.0], [1.545, 2.676, 0.0], [0.0, 0.0, 55.419]], "atoms_ang": ["Al 0.000 0.000 0.042", "N 0.000 0.000 1.938", "Al 3.090 1.784 2.565", "N 3.090 1.784 4.460", "Al 1.545 0.892 5.087", "N 1.545 0.892 6.983", "Al 0.000 0.000 7.610", "N 0.000 0.000 9.505", "Al 3.090 1.784 10.132", "N 3.090 1.784 12.028", "Al 1.545 0.892 12.655", "N 1.545 0.892 14.550", "Al 0.000 0.000 15.177", "N 0.000 0.000 17.073", "Al 3.090 1.784 17.700", "N 3.090 1.784 19.595", "Al 1.545 0.892 20.222", "N 1.545 0.892 22.117", "Al 0.000 0.000 22.745", "N 0.000 0.000 24.630", "Al 1.545 0.892 25.247", "N 1.545 0.892 27.133", "Al 0.000 0.000 27.751", "N 0.000 0.000 29.636", "Al 1.545 0.892 30.254", "N 1.545 0.892 32.140", "Al 0.000 0.000 32.758", "N 0.000 0.000 34.653", "Al 3.090 1.784 35.281", "N 3.090 1.784 37.177", "Al 1.545 0.892 37.804", "N 1.545 0.892 39.699", "Al 0.000 0.000 40.327", "N 0.000 0.000 42.222", "Al 3.090 1.784 42.849", "N 3.090 1.784 44.744", "Al 1.545 0.892 45.372", "N 1.545 0.892 47.267", "Al 0.000 0.000 47.894", "N 0.000 0.000 49.789", "Al 3.090 1.784 50.417", "N 3.090 1.784 52.312", "Al 1.545 0.892 52.939", "N 1.545 0.892 54.834"]}, "run_times": ["r²SCAN relaxation of the perfect crystal, in the DFT code (2 atoms): 7 s on 8 vCPUs (AMD EPYC).", "r²SCAN relaxation of a fault, with single points of it and of the perfect crystal, in the DFT code (44 atoms): 307 s on 16 vCPUs (AMD EPYC 9755).", "HSE06 single points on r²SCAN's structures, in the DFT code (44 atoms): 473 s on 16 vCPUs (AMD EPYC).", "PBEsol search for the perfect crystal's volume, in the DFT code (2 atoms): 5 s on 8 vCPUs (Intel Xeon).", "PBEsol single points on r²SCAN's structures, in the DFT code (44 atoms): 92 s on 16 vCPUs (AMD EPYC 9755).", "LDA search for the perfect crystal's volume, in the DFT code (2 atoms): 5 s on 8 vCPUs (Intel Xeon).", "LDA single points on r²SCAN's structures, in the DFT code (44 atoms): 126 s on 16 vCPUs (Intel Xeon).", "TASK single points on r²SCAN's structures, in the DFT code (44 atoms): 188 s on 16 vCPUs (Intel Xeon)."]}